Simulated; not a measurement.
{"formula": "RbK3S2", "space_group": "Pmc2_1", "property": "refractive index and optical absorption", "method": {"name": "r²SCAN+rVV10 by independent particles, moved to HSE06's gap, without excitons, local fields, phonons or spin–orbit coupling", "program": "dft", "known_error": "In our tests on 54 crystals with direct gaps over 1.2 eV, it missed the refractive index measured below the gap by 3% on average, while Abbe numbers were about a quarter too high, and absorption near the edge was often only half the measured."}, "notes": ["The onsets share the error of HSE06's gap. In our tests on 150 semiconductors to which it gave 1 to 4 eV, HSE06 missed the measured gap by 0.3 eV on average, and was up to about 1 eV too narrow in ionic ones.", "The remaining notes are on the crystal's structure and ground state.", "The gap in r²SCAN+rVV10 is typically 20 to 30% too narrow, by our tests."], "structure": {"cell": {"a": 4.907, "b": 9.423, "c": 7.985}, "sites": [["Rb", "2a", 0, 0.0682, 0], ["K", "2a", 0, 0.3266, 0.3748], ["K", "2b", 0.5, 0.1762, 0.6745], ["K", "2b", 0.5, 0.4254, 0.0461], ["S", "2a", 0, 0.3618, 0.7674], ["S", "2b", 0.5, 0.1432, 0.2804]], "relaxed_in": "r²SCAN+rVV10", "starting_structure": "a calculated one from the Alexandria database"}, "values": {"refractive_index_at_long_wavelengths": 1.83, "electronic_permittivity": 3.37, "refractive_index_at_589_nm": 1.9, "refractive_index_at_589_nm_by_polarisation": {"along a": 1.89, "along b": 1.91, "along c": 1.9}, "birefringence_at_long_wavelengths": 0.017, "birefringence_at_589_nm": 0.021, "abbe_number": 16, "onset_of_direct_absorption_at_1_per_μm_eV": 3.54, "onset_above_band_gap_eV": 0.13, "onset_of_direct_absorption_at_10_per_μm_eV": 4.34, "direct_absorption_at_589_nm_per_μm": 0, "efficiency_of_an_ideal_solar_cell_0.5_μm_thick_by_direct_absorption_percent": 1.1}, "ground_state": {"method": "r²SCAN+rVV10", "program": "dft", "energy_above_hull_meV_per_atom": 6, "magnetic_order": "none"}, "notes_on_the_results": {"notes": ["Every transition is moved up by 0.52 eV, which makes the least direct gap 3.41 eV, as in HSE06. That is also its band gap.", "The transition across r²SCAN+rVV10's least direct gap, at Γ, is weak: its Kane energy 2|p|²/m is 0.06 eV, as a mean over polarisations (0.19 along a, 0.00 along b and 0.00 along c). The first transition at that point whose mean Kane energy is 1 eV or more lies 0.06 eV higher.", "Some polarisation reaches 1 per μm at 3.48 eV, and at 3.64 eV all of them do, a spread of 0.16 eV. By axis, it is first reached at 3.60 eV along a, 3.64 eV along b and 3.48 eV along c.", "Up to 10 eV, the mean ε₂, smoothed by 0.1 eV, has peaks of 6.9 at 5.6 eV and 4.2 at 6.6 eV."]}, "run_times": {"this_property": ["HSE06 single point with band energies (12 atoms, 45 k-points, bands at 7 k-points): 32 s on 16 vCPUs (Intel Xeon).", "r²SCAN+rVV10 single point with independent-particle optics (12 atoms, 54 k-points, 113 bands, k·p interpolation between the k-points): 78 s on 4 vCPUs (Intel Xeon).", "r²SCAN+rVV10 single point with independent-particle optics (12 atoms, 54 k-points, 1 k-point for the optics, 28 empty bands): 49 s on 4 vCPUs (Intel Xeon).", "Together these used 17 vCPU-minutes."]}}